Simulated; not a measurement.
{"formula": "HfZrNiP", "space_group": "P2_1/m", "property": "Bader charges", "method": {"name": "r²SCAN, with Bader's analysis of the density", "program": "our DFT code", "known_error": "In our tests on over 100 crystals, our DFT code's and VASP's mean charges of an element differed by 0.01 e in the median, and by about 0.3 e at most, in perchlorates, where our DFT code's match a calculation with all the electrons."}, "notes": ["A Bader charge is not an oxidation state: in a salt it's usually smaller, and in an alloy it also counts how the atoms share the space.", "Our own script averages the atoms' charges, and gives any maximum of the density on a bond between two like atoms of a non-metal or metalloid to those atoms.", "Electrons between the atoms, as in an electride, count as an atom's unless the density has a maximum there.", "The values leave out spin–orbit coupling."], "structure": {"cell": {"a": 5.212, "b": 3.596, "c": 7.432, "beta": 109.81}, "sites": [["Hf", "2e", 0.214, 0.25, 0.4237], ["Zr", "2e", 0.7207, 0.25, 0.9304], ["Ni", "2e", 0.145, 0.25, 0.7859], ["P", "2e", 0.6415, 0.25, 0.2916]], "relaxed_in": "r²SCAN", "starting_structure": "a calculated one from the Open Quantum Materials Database"}, "values": {"mean_charges_e": {"Hf": 1.5, "Zr": 1.51, "Ni": -1.35, "P": -1.66}, "mean_basin_volumes_Å3": {"Hf": 14.5, "Zr": 14.3, "Ni": 17.1, "P": 19.6}}, "ground_state": {"method": "r²SCAN", "program": "our DFT code", "energy_above_hull_meV_per_atom": 29, "magnetic_order": "none"}, "notes_on_the_results": {"notes": ["The remaining notes are on the crystal's structure and ground state.", "The crystal lies 29 meV per atom above another structure of this formula, one from our own calculations in space group P2_1/m too but with its atoms arranged differently."]}, "run_times": {"this_property": ["Our DFT code, r²SCAN single point with Bader charges (8 atoms, 672 k-points): 23 s on 16 vCPUs (AMD EPYC)."]}}